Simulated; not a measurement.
{"formula": "LaMg3As3", "space_group": "R-3", "property": "band gap", "method": {"name": "HSE06, without phonons or spin–orbit coupling, but for the values that name the coupling", "program": "dft", "known_error": "In our tests on 150 semiconductors to which it gave 1 to 4 eV, HSE06 missed the measured gap by 0.3 eV on average, and was up to about 1 eV too narrow in ionic ones."}, "notes": ["HSE06's band edges were sought on its k-mesh, at points where the ground state's bands lie at or near their edges, and where its own levels pointed to a narrower gap. So a place that symmetry doesn't fix is usually taken from those bands, and is only rough.", "In our tests on 16 gaps under 4 eV, HSE06 with the coupling was 0.2 eV narrower than measured on average, and it can be 1 eV narrower in an ionic crystal.", "Coordinates of k are in the reciprocal axes of the conventional cell."], "structure": {"cell": {"a": 7.605, "c": 21.424}, "sites": [["La", "6c", 0, 0, 0.1666], ["Mg", "18f", 0.0068, 0.317, 0.6212], ["As", "18f", 0.004, 0.3512, 0.4146]], "relaxed_in": "r²SCAN+rVV10", "starting_structure": "a calculated one from the Alexandria database"}, "values": {"band_gap_eV": 1.62, "gap_type": "indirect", "valence_top_at": "Γ", "conduction_bottom_at": "near k = (0.01, 0.49, 0.5)", "least_direct_gap_eV": 2.13, "least_direct_gap_at": "near k = (0.46, −0.45, 0.23)", "band_gap_with_spin_orbit_eV": 1.57}, "ground_state": {"method": "r²SCAN+rVV10", "program": "dft", "energy_above_hull_meV_per_atom": 31, "band_gap_eV": 1.43, "magnetic_order": "none"}, "notes_on_the_results": {"notes": ["The gap with spin–orbit coupling is HSE06's, less the 0.05 eV that the coupling takes from the gap in r²SCAN on this structure."]}, "run_times": {"this_property": ["HSE06 single point with band energies (14 atoms, 50 k-points, bands at 4 k-points): 44 s on 16 vCPUs (AMD EPYC).", "r²SCAN single point, 2 runs (14 atoms): 9 s (3×3×3 k-mesh) and 16 s (100 k-points) on 4 vCPUs (AMD EPYC).", "r²SCAN single point with band energies, 3 runs (14 atoms, 3×3×3 k-mesh): from 7 s (bands at 45 k-points) to 11 s (bands at 51 k-points) on 16 vCPUs (AMD EPYC), summing to 27 s.", "r²SCAN+SOC single point with band energies (14 atoms, 3×3×3 k-mesh, with a search for the band edges over many further k-points): 14 s on 16 vCPUs (AMD EPYC).", "Together these used 24 vCPU-minutes.", "Of these, the runs added for a study of the band edges with spin–orbit coupling (methods run: r²SCAN, r²SCAN+SOC) used 13 vCPU-minutes.", "A calculation may also rest on runs that weren't added for it."]}}